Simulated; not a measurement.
{"formula": "BaF2", "space_group": "Pnma", "property": "Bader charges", "method": {"name": "r²SCAN, with Bader's analysis of the density", "program": "our DFT code", "known_error": "In our tests on over 100 crystals, our DFT code's and VASP's mean charges of an element differed by 0.01 e in the median, and by about 0.3 e at most, in perchlorates, where our DFT code's match a calculation with all the electrons."}, "notes": ["A Bader charge is not an oxidation state: in a salt it's usually smaller, and in an alloy it also counts how the atoms share the space.", "Our own script averages the atoms' charges, and gives any maximum of the density on a bond between two like atoms of a non-metal or metalloid to those atoms.", "The remaining notes are on the crystal's structure and ground state.", "A real form can lie above another if it is made at high pressure or temperature. DFT can also misrank two forms, as r²SCAN puts rutile above anatase, and hcp Co above bcc.", "The gap of a halide in r²SCAN is typically 25 to 35% too narrow, by our tests."], "values": {"mean_charges_e": {"Ba": 1.71, "F": -0.85}, "mean_basin_volumes_Å3": {"Ba": 23.1, "F": 15.3}}, "structure": {"cell": {"a": 6.692, "b": 4.042, "c": 7.929}, "sites": [["Ba", "4c", 0.2492, 0.25, 0.1161], ["F", "4c", 0.3578, 0.25, 0.4308], ["F", "4c", 0.4699, 0.25, 0.8305]], "relaxed_in": "r²SCAN", "starting_structure": "a calculated one from the Materials Project"}, "ground_state": {"method": "r²SCAN", "program": "our DFT code", "energy_above_hull_meV_per_atom": 20, "magnetic_order": "none"}, "notes_on_the_results": {"notes": ["The remaining notes are on the crystal's structure and ground state.", "The crystal lies 20 meV per atom above another structure of this formula, a measured one (COD 9009004) in space group Fm-3m."]}, "run_times": {"this_property": ["Our DFT code, r²SCAN single point with Bader charges (12 atoms, 200 k-points): 16 s on 4 vCPUs (AMD EPYC)."]}}